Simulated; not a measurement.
{"formula": "As2S3", "space_group": "P2_1/c", "property": "point defect", "of": {"defect": "S on As's site", "site": ["As", "4e", 0.0992, 0.3075, 0.2342]}, "method": {"name": "DD-RSH-CAM supercell at one k-point, with the atoms held where r²SCAN+rVV10 left them after a search in PBEsol, and corrected for its size", "program": "VASP 6.6.1, with our DFT code for the band gap and the permittivities, and pydefect 0.10.1 for the correction", "known_error": "This sort of defect wasn't checked systematically, but donors' levels deeper than 0.1 eV were 0.4 eV from measured ones on average, and anion vacancies' 0.2 eV."}, "notes": ["Only the nearest neighbours are listed, so longer bonds may be left out.", "The remaining notes are on the crystal's structure and ground state.", "The gap in r²SCAN+rVV10 is typically 20 to 30% too narrow, by our tests."], "caution": "Some of these results are doubtful; see the notes after them.", "structure": {"cell": {"a": 4.28, "b": 9.634, "c": 12.196, "beta": 110.07}, "sites": [["As", "4e", 0.0992, 0.3075, 0.2342], ["As", "4e", 0.3762, 0.179, 0.0129], ["S", "4e", 0.0569, 0.7061, 0.1224], ["S", "4e", 0.1672, 0.1028, 0.1517], ["S", "4e", 0.3865, 0.6222, 0.9007]], "relaxed_in": "r²SCAN+rVV10", "starting_structure": "a measured one from the Crystallography Open Database"}, "values": {"host_band_gap_eV": 3.03, "stable_charges": [1, -1], "further_charges_may_be_stable": true, "transition_levels": [{"charges": "+1/-1", "above_valence_band_eV": 1.55, "below_conduction_band_eV": 1.48}]}, "ground_state": {"method": "r²SCAN+rVV10", "program": "our DFT code", "energy_above_hull_meV_per_atom": 0, "magnetic_order": "none"}, "notes_on_the_results": {"notes": ["Charges from +1 to −1 were calculated, in a supercell of 60 atoms whose images lie 9.6 Å apart. There, at one mean-value k-point, away from Γ, VASP relaxed ten defect structures with PBEsol, and then, with r²SCAN+rVV10, the best at each charge that the defect held. A relaxation stops, often at its first step in the second functional, once it is predicted to gain under 4 meV more in the first or 8 meV in the second, and that gain is counted. One that runs out of steps may have up to 50 meV left. The size correction (after Kumagai and Oba) uses a static permittivity of 5.7 to 12.7 by axis. Of two sites it is on the one that is lowest at a charge of +1, by 0.02 eV in PBEsol. Its other charges were started only there, and on another site its levels may differ.", "VASP then ran DD-RSH-CAM on three of the defect's structures and on the perfect cell, with the atoms held. Those are the states that were stable in r²SCAN or might become so, and the hybrid hasn't tested any other charge. The valence-band top is the perfect cell's highest level, moved by r²SCAN's step from its k-point to the true top, and the gap of 3.0 eV is DD-RSH-CAM's by our DFT code. DD-RSH-CAM's share of exact exchange falls from 100% at short range to 14% at long range, which is the inverse of the crystal's electronic permittivity, and is half way between at 0.4 Å.", "As the Fermi level rises through the gap, the defect's charge goes from +1 to −1. (+1/−1) lies 1.55 eV above the valence-band top and 1.48 eV below the conduction-band bottom. It takes more than one electron at once, but there the charge 0 lies 0.09 eV higher, so near that a negative U isn't shown.", "Counting from the valence-band top, the study from r²SCAN+rVV10's energies, in HSE06's gap of 2.7 eV, has (+1/−1) at 1.31 eV. That puts (+1/−1) 1.42 eV below HSE06's conduction-band bottom.", "At a charge of +1, it has 2 S at 2.03 to 2.07 Å, where As had 3 S at 2.27 to 2.29 Å, and lies 0.5 Å off the site, and one S atom has moved 1.0 Å away from the defect's site. At a charge of −1, it has 2 S at 2.05 Å, where As had 3 S at 2.27 to 2.29 Å, and lies 1.2 Å off the site, and 3 S atoms have moved 0.7 to 0.8 Å off their sites.", "At a charge of +1, DD-RSH-CAM leaves a force of 0.8 eV/Å, net of any in the perfect cell, on an atom, so that state might gain up to some tenths of an eV by relaxing."]}, "run_times": {"this_property": ["Our DFT code, r²SCAN DFPT permittivity and Born charges with their ground state (20 atoms, 45 k-points, 45-point k-mesh for the density and further k-points of its own for the field's response): 67 s on 16 vCPUs (AMD EPYC).", "Our DFT code, RPA@r²SCAN dielectric matrix at one q-point with its ground state (20 atoms, 2 k-points, 1,970 empty bands, 150 eV screening cutoff): 2.2 min on 16 vCPUs (Intel Xeon).", "Our DFT code, DD-RSH-CAM single point (20 atoms, 24 k-points): 3.2 min on 16 vCPUs (AMD EPYC).", "Our DFT code, DD-RSH-CAM's screened stand-in single point with band energies (20 atoms, 24 k-points, bands at 1 k-point): 3.7 min on 16 vCPUs (AMD EPYC).", "Our DFT code, r²SCAN single point (20 atoms, 20 k-points): 9 s on 4 vCPUs (AMD EPYC).", "Our DFT code, r²SCAN single point (20 atoms, 84 k-points): 10 s on 16 vCPUs (AMD EPYC).", "Our DFT code, r²SCAN single point with band energies, 4 runs (20 atoms): from 6 s (20 k-points, bands at 37 k-points) to 14 s (20 k-points, bands at 72 k-points) on 16 vCPUs (AMD EPYC), summing to 38 s.", "Our DFT code, HSE06 single point with band energies (20 atoms, 24 k-points, bands at 1 k-point): 3.0 min on 16 vCPUs (AMD EPYC).", "Our DFT code, r²SCAN DFPT Γ-point phonons, permittivity and Born charges with their ground state (20 atoms, 45 k-points, 45-point k-mesh for the density and further k-points of its own for the field's response): 2.1 min on 16 vCPUs (AMD EPYC).", "pydefect, finite-size charge corrections, 11 runs: 2 to 3 s each on 4 vCPUs, summing to 31 s.", "Its runs, timed or not, include those on the perfect crystal, and the semilocal search for the defect's structures."]}}